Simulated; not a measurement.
{"formula": "HfCo12B6", "space_group": "R-3m", "property": "Bader charges", "method": {"name": "r²SCAN, with Bader's analysis of the density", "program": "our DFT code", "known_error": "In our tests on over 100 crystals, our DFT code's and VASP's mean charges of an element differed by 0.01 e in the median, and by about 0.3 e at most, in perchlorates, where our DFT code's match a calculation with all the electrons."}, "notes": ["Sites are numbered by element in the order of the structure's list, and are given only where an element's atoms differ by 0.05 e or more.", "A Bader charge is not an oxidation state: in a salt it's usually smaller, and in an alloy it also counts how the atoms share the space.", "Our own script averages the atoms' charges, and gives any maximum of the density on a bond between two like atoms of a non-metal or metalloid to those atoms.", "Electrons between the atoms, as in an electride, count as an atom's unless the density has a maximum there.", "The values leave out spin–orbit coupling.", "The remaining notes are on the crystal's structure and ground state.", "r²SCAN puts the magnetic metals Cr, Fe and Co too low in energy beside many of their compounds, so one that has been made can seem unstable, most of all where that element is among its competing phases.", "r²SCAN can give a metal moments that are too large, or that the real one lacks, and can choose the wrong order."], "values": {"mean_charges_e": {"Hf": 1.91, "Co": 0.02, "B": -0.36}, "charges_of_unlike_sites_e": {"Co1": -0.07, "Co2": 0.11}, "mean_basin_volumes_Å3": {"Hf": 14.2, "Co": 10.1, "B": 7.5}}, "structure": {"cell": {"a": 9.284, "c": 7.247}, "sites": [["Hf", "3a", 0, 0, 0], ["Co", "18g", 0.3688, 0, 0.5], ["Co", "18h", 0.0888, 0.9112, 0.3604], ["B", "18h", 0.1521, 0.8479, 0.6145]], "relaxed_in": "r²SCAN", "starting_structure": "a calculated one from the Alexandria database"}, "ground_state": {"method": "r²SCAN", "program": "our DFT code", "energy_above_hull_meV_per_atom": 109, "magnetic_order": "ferromagnetic"}, "run_times": {"this_property": ["Our DFT code, r²SCAN single point with Bader charges (19 atoms, 640 k-points, spin-polarised): 42 s on 16 vCPUs (AMD EPYC)."]}}